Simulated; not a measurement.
{"formula": "V7S8", "space_group": "P-1", "property": "surface energy and work function", "of": {"face": "(1 1 0)", "terminations": ["2 S, with V at 0.22 Å beneath it as cut", "V, with 2 S at 1.13 Å, V at 1.35 Å, VS2 at 1.53 Å and 2 V at 2.69 Å beneath it as cut"]}, "method": {"name": "r²SCAN on a slab", "program": "dft", "known_error": "In our r²SCAN tests on four faces of Fe and Ni, work functions were 0.25 to 1.0 eV too low, and Fe's mean surface energy matched measurement; other magnets' are untested."}, "notes": ["The slab was started in the crystal's magnetic order, and no other was tried at the face.", "The surface stress is rough: in our test on one face of a metal, it went from 0.8 to 1.9 N/m with the mesh and the thickness.", "The moments are sizes, for each element's outermost atoms, however deep those lie. Each is within a sphere whose radius is about 0.4 of its atom's shortest bond, so a change in that bond at the face changes the value by that alone.", "The cut breaks 15.3 V–S (2.46 to 2.58 Å) and 2.2 V–V (2.85 Å) bonds per nm², for the two new faces together.", "The slab's two sides differ, so its energy and stress are their means, and any pair of numbers is in the order of the terminations.", "The slab is bare and stoichiometric. A learned potential (PET-OMat) chose its cut and starting positions, from which r²SCAN relaxed it, with its middle held. A reconstruction may have been missed, and no other thickness was tried.", "The remaining notes are on the crystal's structure and ground state.", "A non-collinear magnetic order, of which none was calculated, may be lower.", "r²SCAN can give a metal moments that are too large, or that the real one lacks, and can choose the wrong order.", "r²SCAN's large moments on V made several metals' volumes over 5% too large in our tests."], "caution": "The crystal's structure or ground state is in some doubt; see the notes after the results.", "values": {"mean_surface_energy_J_per_m2": 0.93, "work_function_eV": [5.1, 3.63], "mean_tensile_surface_stress_averaged_over_directions_N_per_m": 1.1, "outer_atoms_move_out_from_slab_middle_A": [{"S": 0.0}, {"V": -0.34}], "moment_within_spheres_of_topmost_atoms_μB": [{"V": 1.6}, {"V": 2.31}], "their_moment_within_spheres_in_the_crystal_μB": [{"V": 1.83}, {"V": 2.08}]}, "structure": {"cell": {"a": 6.925, "b": 7.015, "c": 6.731, "alpha": 58.68, "beta": 75.11, "gamma": 60.7}, "sites": [["V", "1a", 0, 0, 0], ["V", "1c", 0, 0.5, 0], ["V", "1d", 0.5, 0, 0], ["V", "2i", -0.0053, 0.7317, 0.498], ["V", "2i", 0.4914, 0.259, 0.4848], ["S", "2i", 0.1669, 0.0392, 0.2588], ["S", "2i", 0.1694, 0.549, 0.2385], ["S", "2i", 0.334, 0.9603, 0.7484], ["S", "2i", 0.3326, 0.4561, 0.7438]], "relaxed_in": "r²SCAN", "starting_structure": "a calculated one from the Alexandria database", "slab": {"atoms": 45, "thickness_A": 16.0, "surface_cell": {"a": 7.04, "b": 6.73, "gamma": 74.6}}}, "ground_state": {"method": "r²SCAN", "program": "dft", "energy_above_hull_meV_per_atom": 8, "magnetic_order": "ferrimagnetic", "kind_of_order_is_decided_in_this_method": false}, "notes_on_the_results": {"notes": ["Another cut of this face gives 0.91 J/m², as the mean of its two sides.", "The remaining notes are on the crystal's structure and ground state.", "The magnetic order is undecided, since the lowest states are too close to rank with confidence.", "In its magnetic order, a distortion shifts atoms by up to 0.04 Å, which is averaged out in the structure that is given.", "The ground state's bands, in r²SCAN, touch or overlap only slightly, and that functional can close a real gap."]}, "run_times": {"this_property": ["The learned potential PET-OMat, first guess at the structure, which DFT may not use (15 atoms): 12 s on 4 vCPUs (AMD EPYC).", "The learned potential PET-OMat, screening and relaxations of candidate slabs, 5 runs: from 12 s (at most 96 atoms) to 7.2 min (at most 96 atoms, 16 faces) on 16 vCPUs (AMD EPYC), summing to 14 min.", "r²SCAN relaxation in a fixed cell, 6 runs (spin-polarised, cell with vacuum): from 1.9 min (30 atoms, 36 k-points, 6 steps) to 33 min (105 atoms, 12 k-points, 13 steps) on 16 vCPUs (AMD EPYC), summing to 96 min.", "r²SCAN single point, 10 runs (spin-polarised): from 1.9 min (30 atoms, 72 k-points, cell with vacuum) to 17 min (90 atoms, 36 k-points, cell with vacuum) on 16 vCPUs, summing to 62 min.", "Together these used 46 vCPU-hours.", "These runs were for 6 cuts of its faces together."]}}